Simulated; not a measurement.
{"formula": "Na2EuF6", "space_group": "Amm2", "property": "magnetic ground state among collinear orders", "method": {"name": "r²SCAN", "program": "dft", "known_error": "On compounds whose moments are Eu's in our tests, it told rightly whether a magnet has a net moment or is an antiferromagnet in 40 of 65, gave a net moment to 25 of the 51 antiferromagnets, and gave moments to all 6 that have no magnetic order. Its competing phases and elements may have used any of our builds. Put on one zero, their energies agreed within 0.13 meV per atom in nine of ten, but about one magnetic run in fifty ended in another state."}, "notes": ["The moments are spins alone, and a site's is that within a sphere whose radius is about 0.4 of its atom's shortest bond.", "A label such as F4 counts that element's sites, in the structure's order.", "r²SCAN puts Eu's filled 4f levels too high, which narrows the gap of a compound of divalent Eu or closes it, and its volume can be 5% too small. It also binds trivalent Eu too weakly, by about 0.6 eV for each Eu atom beyond its usual error, in our test against measurement.", "Beside the open 4f shell of trivalent Ce, Eu or Yb, the gap in r²SCAN usually opens at the 4f levels, and was 4 to 8 times too narrow in our tests on five oxides."], "caution": "Some of these results are doubtful; see the notes after them.", "structure": {"cell": {"a": 3.6, "b": 10.256, "c": 5.932}, "sites": [["Na", "4d", 0, 0.1669, 0], ["Eu", "2b", 0.5, 0, 0.4993], ["F", "2a", 0, 0, 0.7513], ["F", "2b", 0.5, 0, 0.1245], ["F", "4d", 0, 0.125, 0.3728], ["F", "4e", 0.5, 0.196, 0.6665]], "relaxed_in": "r²SCAN", "starting_structure": "a guess, made by putting other elements into another crystal's structure, and relaxing or resizing it with learned potentials"}, "values": {"magnetic_order": "ferromagnetic", "kind_of_order_is_decided_in_this_method": true, "net_moment_μB_per_formula_unit": 5.0, "magnetisation_T": 0.53, "site_moments_μB": {"Eu": 5.57, "F4": -0.16, "F2": -0.15, "F3": -0.11, "F1": -0.04}, "list_of_orders_from_another_structure_or_filling": [{"order": "parallel spins", "energy_meV_per_magnetic_atom": 0}, {"order": "spins opposed in none of the Eu–Eu pairs at 3.60 Å and 2/3 at 5.93 Å", "energy_meV_per_magnetic_atom": 8.2}, {"order": "spins opposed in all of the Eu–Eu pairs at 3.60 Å and 2/3 at 5.93 Å", "energy_meV_per_magnetic_atom": 25}, {"order": "spins opposed in all of the Eu–Eu pairs at 3.60 Å and none at 5.93 Å", "energy_meV_per_magnetic_atom": 29}]}, "ground_state": {"method": "r²SCAN", "program": "dft", "energy_above_hull_meV_per_atom": 38}, "notes_on_the_results": {"notes": ["By their coarse meshes of k-points, the list's energies can be several meV off.", "The runs in the list of orders had another structure, spin state or filling of the orbitals than the ground state, so their energies don't measure the coupling of its spins.", "The crystal's relaxation began in space group P321 with 9 atoms in the primitive cell, and didn't keep that symmetry.", "Its Eu has a moment of about 6 μB, which marks it as trivalent, or nearly so. The real trivalent ion has no moment in its ground state, since its orbital moment, which is left out here, cancels its spin. r²SCAN also puts its one empty majority-spin 4f level at or just above the Fermi level, which closes any real gap or makes it far too narrow.", "This is the lowest state found from 16 collinear starts. The list's distances and energies, per Eu, are from rougher runs with fewer k-points, on one structure close to the final one. With the two compared states relaxed and with the full k-points, the best other state lies 8.0 meV per Eu higher.", "The starting structure's symmetry leaves electrons in a partly filled degenerate level, so strains that split it were tried too, and led to this state.", "Parallel spins gain 115 meV per Eu on leaving the crystal's symmetry, under which the electrons share a degenerate level's orbitals equally. That comes from filling some of those orbitals rather than others, together with the distortion, and mostly from the filling if the atoms hardly move.", "Spin–orbit coupling, which the search of orders leaves out, splits an f shell's levels by itself, so the real crystal may gain nothing by distorting."]}}